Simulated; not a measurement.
{"formula": "Cu2GeS3", "space_group": "Cc", "property": "the elastic constants, and the bulk, shear and Young's moduli", "method": {"name": "small strains, starting from the crystal as relaxed in SCAN", "program": "VASP 6.6.1", "run_in": "SCAN", "as_run": ["VASP strained the relaxed crystal, in SCAN."], "in_general": "The cell is strained slightly along each independent direction, its atoms are relaxed, and the elastic constants are read from the stresses, in the ground state's own method and magnetic order. The moduli are Hill's means for a dense polycrystal at 0 K. They say how a perfect crystal gives at first, and nothing of when it yields or breaks. Our DFT code, VASP or ABINIT gives the forces and stresses, and our own scripts fit the constants to them. Outside our DFT code they also relax the atoms, and they correct VASP's stress for its cutoff."}, "notes": ["VASP strained the relaxed crystal, in SCAN."], "values": {"bulk_modulus_in_GPa": 84, "shear_modulus_in_GPa": 38, "Young's_modulus_in_GPa": 98}, "structure": {"cell": {"a": 6.414, "b": 11.183, "c": 6.444, "beta": 109.11}, "sites": [["Cu", "4a", 0, 0.084, 0], ["Cu", "4a", 0.0056, 0.2525, 0.5005], ["Ge", "4a", 0.02, 0.412, 0.0191], ["S", "4a", 0.3786, 0.0831, 0.1317], ["S", "4a", 0.3814, 0.2488, 0.6282], ["S", "4a", 0.3863, 0.4151, 0.1256]], "relaxed_in": "SCAN", "starting_structure": "a calculated one from the Materials Project"}, "notes_on_the_results": {"notes": ["Elastic constants in GPa (atoms relaxed under strains of about 1%, x along a and y in the plane of a and b): C₁₁ = 148, C₁₂ = 57.3, C₁₃ = 49.0, C₂₂ = 148, C₂₃ = 49.4, C₃₃ = 145, C₄₄ = 31.0, C₅₅ = 31.7, C₆₆ = 43.9, C₁₅ = 13.5, C₂₅ = −13.4, C₃₅ = 1.1, C₄₆ = −12.3.", "A polycrystal, by Hill's mean: bulk modulus 83.5 GPa, shear modulus 37.6 GPa, Young's modulus 98.1 GPa, Poisson's ratio 0.30."]}, "run_times": {"this_calculation": ["The learned potential PET-OMat, finite-difference Hessian to precondition DFT's relaxation, 8 runs (12 atoms): 12 to 14 s each on 4 vCPUs (AMD EPYC), summing to 1.7 min.", "VASP, SCAN relaxation in a fixed cell for the elastic constants, 8 runs (12 atoms, 9×9×9 k-mesh): from 34 min (4 steps) to 79 min (5 steps) on 32 vCPUs, summing to 8.1 h.", "Together these used 261 vCPU-hours."]}}